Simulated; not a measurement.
{"formula": "KLiPuCl6", "space_group": "P-31c", "property": "effective masses", "method": {"name": "r²SCAN+rVV10 without spin–orbit coupling or phonons, as the bare bands' conductivity masses, averaged over each edge's carriers at 300 K", "program": "The DFT code and BoltzTraP2 26.3.1"}, "notes": ["A carrier's mass is the harmonic mean over directions.", "The distance to the next band is the least at one k-point, among the states within 0.1 eV of the edge.", "The masses are averaged over magnetic domains.", "The moments are held in their order, which a real crystal may have lost at 300 K. Another order, even of nearly the same energy, can halve or double a heavy mass.", "Values are capped at 50 mₑ. A heavier mass is only rough, and the interpolation's noise can make it far too light.", "In reality an actinide's 5f bands are much changed by spin–orbit coupling and by correlation, which are left out, so the figures for any edge that is made of them are only a rough guide.", "The remaining notes are on the crystal's structure and ground state.", "A partly filled 5f shell has several states in r²SCAN, and a calculation can end in one that is up to 0.1 eV per atom above the lowest, with another gap and another ranking of the magnetic orders.", "r²SCAN puts the filled 5f levels of plutonium too high and the empty ones too low, so the real gap may be much wider than r²SCAN's, as it was by 1.5 to 2 eV in our tests of three dioxides.", "r²SCAN+rVV10 can choose the wrong magnetic order, or give one to a crystal that really has none."], "caution": "Some of these results are doubtful; see the notes after them.", "values": {"electron_mass_mₑ": "over 50", "electron_masses_by_direction_mₑ": {"in the ab plane": "over 50", "along c": "over 50"}, "electron_density_of_states_mass_mₑ": 22, "effective_density_of_conduction_states_at_300_K_per_cm3": 2.6e+21, "distance_to_the_next_conduction_band_of_its_spin_eV": 0.0, "hole_mass_mₑ": 20, "hole_masses_by_direction_mₑ": {"in the ab plane": 15, "along c": "over 50"}, "hole_density_of_states_mass_mₑ": 9.7, "effective_density_of_valence_states_at_300_K_per_cm3": 7.6e+20, "distance_to_the_next_valence_band_of_its_spin_eV": 0.0}, "structure": {"cell": {"a": 6.702, "c": 13.218}, "sites": [["K", "2b", 0, 0, 0], ["Li", "2c", "1/3", "2/3", 0.25], ["Pu", "2d", "2/3", "1/3", 0.25], ["Cl", "12i", -0.0048, 0.3653, 0.6393]], "relaxed_in": "r²SCAN+rVV10", "starting_structure": "a calculated one from the Alexandria database"}, "ground_state": {"method": "r²SCAN+rVV10", "program": "dft", "energy_above_hull_meV_per_atom": 14, "magnetic_order": "antiferromagnetic", "kind_of_order_is_decided_in_this_method": false}, "notes_on_the_results": {"notes": ["Electrons: 280 mₑ in the ab plane and 920 along c, with a harmonic mean of 370. Their density-of-states mass, with all bands and valleys, is 22.1 mₑ. At the edge's own wavevector, the next band of its spin lies 0.01 eV higher. Among the states within 0.1 eV of the edge, that vertical distance falls to zero.", "Holes: 14.8 mₑ in the ab plane and 76 along c, with a harmonic mean of 20.2. Their density-of-states mass, with all bands and valleys, is 9.75 mₑ. At the edge's own wavevector, the next band of its spin lies 0.03 eV lower. Among the states within 0.1 eV of the edge, that vertical distance falls to zero.", "The gap of these bands, 1.32 eV, is well under HSE06's, 2.98, so their edges may be other states than the real ones, or have other shapes.", "The magnetic cell is twice as large as the crystal's primitive cell. That folds the bands, so the next band can be the same one, brought from another wavevector.", "The remaining notes are on the crystal's structure and ground state.", "The ground state's moments on plutonium are the spins alone, without the orbital moments that spin–orbit coupling brings. The real moments on plutonium, and their order, may be quite different, or they may vanish.", "In its magnetic order, a distortion strains the crystal by up to 1.0% and shifts atoms by up to 0.05 Å, which is averaged out in the structure that is given.", "Its orders lie further apart than couplings of spins could put them, mostly by their fillings of the 5f orbitals, so the order is in doubt."], "on_the_method": {"known_error": "We have no test on magnets or on bands as narrow as its electrons' and holes', whose masses depend strongly on the functional, and whose real carriers often hop as small polarons."}}, "run_times": {"this_property": ["r²SCAN+rVV10 single point with band energies, 6 runs (36 atoms, 54 k-points, spin-polarised): from 2.2 min (bands at 22 k-points) to 8.4 min (bands at 160 k-points) on 16 vCPUs, summing to 38 min.", "BoltzTraP2, band interpolation and Boltzmann transport (36 atoms, 28 bands, 78 irreducible k-points): 4 s on 4 vCPUs (AMD EPYC).", "Together these used 10 vCPU-hours."]}}